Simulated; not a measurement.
{"formula": "Ni2Rh", "space_group": "Immm", "property": "electric field gradients and quadrupole couplings", "method": {"name": "r²SCAN", "program": "our DFT code", "known_error": "In our tests on 74 crystals, none a known magnet or with a U, 83 quadrupole couplings lay typically 10% from the measured ones, but small ones can be far off, and in four salts with nearly degenerate d orbitals Fe's Mössbauer splittings were mostly 1.6 to 3 times too large."}, "notes": ["The gradients are for atoms at rest. Vzz is the tensor's principal value of largest size. A coupling is the size of eQVzz/h, for the isotope's tabulated quadrupole moment Q (Stone, IAEA, INDC(NDS)-0833, 2021).", "The gradient at Ni is less sure than the known error says. In our repeats of gradients over 0.3 × 10²¹ V/m² that passed our other checks, our DFT code's and VASP's sizes differed by over a quarter at 17 of 48 sites of Ni and 12 of 44 of Ir, against 4% of all others.", "The gradients are those of the magnetic state, whose order, uneven filling of the orbitals or slight distortion can give a site a gradient or an asymmetry that the structure's symmetry forbids. Where it makes a site's atoms differ, the largest is given. An NQR line leaves out the hyperfine field of that order, which would split it.", "The remaining notes are on the crystal's structure and ground state.", "r²SCAN can give a metal moments that are too large, or that the real one lacks, and can choose the wrong order."], "caution": "Some of these results are doubtful; see the notes after them.", "structure": {"cell": {"a": 2.591, "b": 3.582, "c": 7.647}, "sites": [["Ni", "4i", 0, 0, 0.3317], ["Rh", "2a", 0, 0, 0]], "relaxed_in": "r²SCAN", "starting_structure": "a calculated one, made by putting other elements into a structure from the Materials Project or the Crystallography Open Database and relaxing it with the learned potential PET-OMat"}, "values": {"sites": {"Ni": {"Vzz_1e21_V_per_m2": -1.26, "asymmetry": 0.13, "Vzz_axis": "along b", "isotope": "61Ni", "quadrupole_coupling_size_MHz": 4.92, "highest_NQR_line_MHz": 2.47}, "Rh": {"Vzz_1e21_V_per_m2": -1.87, "asymmetry": 0.16}}}, "ground_state": {"method": "r²SCAN", "program": "our DFT code", "energy_above_hull_meV_per_atom": 6, "magnetic_order": "ferromagnetic"}, "notes_on_the_results": {"notes": ["By Löwdin's projections, Ni's d orbitals hold 8.74 electrons, and dxy + dx²−y² − (dxz + dyz)/2 − dz² is −0.02, with z along the axis of Vzz. These counts move charge from anions to cations, so they compare only between sites with like neighbours, and to about 0.03 electron. A positive imbalance makes Vzz more positive, but uneven p orbitals, which aren't counted, often outweigh it.", "At Rh, a coarser mesh of k-points may change the gradient by up to a quarter, or by 0.04 × 10²¹ V/m² where it is small.", "The remaining notes are on the crystal's structure and ground state.", "The ground state leaves out spin–orbit coupling, which is strong on Rh, and can change or remove the moments, and with them the order and any gap."]}, "run_times": {"this_property": ["Our DFT code, r²SCAN single point with electric field gradients, 2 runs (3 atoms, spin-polarised): 52 s (11,979 k-points) and 1.9 min (30,375 k-points) on 16 vCPUs (AMD EPYC).", "Our DFT code, r²SCAN single point (3 atoms, 6,000 k-points, spin-polarised): 32 s on 16 vCPUs (AMD EPYC).", "Together these used 53 vCPU-minutes."]}}